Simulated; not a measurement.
{"formula": "PuS2I2", "space_group": "C2/m", "property": "one free layer's structure and bands, and the energy to peel it off the crystal", "method": {"name": "r²SCAN+rVV10, with HSE06 for the gap that is marked so", "program": "dft", "known_error": "Layers with moments or a Hubbard U are all but untested against measurement, and in our tests of r²SCAN+rVV10 on others its exfoliation energies lay within the wide scatter of measurements for three crystals and 35% under the one measurement for a fourth, the gaps of 11 monolayers were on average a fifth narrower than tunnelling spectra give on a substrate (which itself narrows them), and the ionisation energies of three dichalcogenides were within 0.15 eV of the usual values on a substrate, so that with the narrow gaps their affinities came out 0.4 to 0.6 eV too large, while wide-gap BN's ionisation energy was 1.5 eV too small. Those tests were all without HSE06."}, "notes": ["Here k is in the reciprocal vectors of the layer's cell.", "The f electrons may fill other orbitals in each run in HSE06 or with spin–orbit coupling, which isn't checked, so those gaps are less sure.", "The layer's other figures leave out spin–orbit coupling.", "The free layer keeps the order of spins that it has within the crystal, though the crystal as a whole is antiferromagnetic, and no other was tried.", "The shortest contact between the crystal's layers is S–I.", "The layer was relaxed with about 14 Å of vacuum between its images, keeping its symmetry, and wasn't tested for distortions or unstable vibrations. Its cell is converged to about 0.3% by its stress, with any steps made between relaxations in fixed cells.", "The space group and the ground state are the bulk crystal's, as are the sizes of the errors in the later notes, though their warnings about the method hold for the layer too.", "The remaining notes are on the crystal's structure and ground state.", "A partly filled 5f shell has several states in r²SCAN, and a calculation can end in one that is up to 0.1 eV per atom above the lowest, with another gap and another ranking of the magnetic orders.", "r²SCAN puts the filled 5f levels of plutonium too high and the empty ones too low, so the real gap may be much wider than r²SCAN's, as it was by 1.5 to 2 eV in our tests of three dioxides.", "r²SCAN+rVV10 can choose the wrong magnetic order, or give one to a crystal that really has none."], "caution": "Some of these results are doubtful; see the notes after them.", "values": {"exfoliation_energy_meV_per_Å2": 11.9, "exfoliation_energy_meV_per_atom": 58, "exfoliation_energy_from_a_better_stacking_meV_per_Å2": 12.8, "layer_band_gap_eV": 0.66, "layer_gap_is_direct": null, "layer_least_direct_gap_within_one_spin_eV": 0.7, "layer_least_direct_gap_at": "a point near k = (0.1, 0.1)", "layer_band_gap_hse06_eV": 1.35, "layer_band_gap_with_spin_orbit_eV": 0.61, "layer_ionisation_energy_eV": 6.39, "layer_electron_affinity_eV": 5.73, "layer_magnetic_order": "ferromagnetic", "layer_net_moment_μB_per_formula_unit": 4.0, "layer_thickness_between_outermost_nuclei_Å": 4.06, "layer_strain_when_freed_percent": {"least": -0.9, "greatest": 0.1}, "layer_spacing_in_the_crystal_Å": 7.02, "shortest_contact_between_layers_Å": 3.99}, "structure": {"free_layer": {"layer_group_in_its_standard_setting": "c2/m11", "cell": {"a": 7.445, "b": 7.445, "gamma": 118.97}, "columns": ["element", "x", "y", "height_Å", "moment_within_its_sphere_μB"], "atoms": [["Pu", 0.1451, 0.8549, 0.0, 4.18], ["Pu", 0.8549, 0.1451, 0.0, 4.18], ["S", 0.0244, 0.0244, -2.031, -0.09], ["S", 0.2426, 0.2426, -0.831, -0.1], ["S", 0.7574, 0.7574, 0.831, -0.1], ["S", 0.9756, 0.9756, 2.031, -0.09], ["I", 0.4833, 0.853, -1.813, -0.06], ["I", 0.853, 0.4833, -1.813, -0.06], ["I", 0.147, 0.5167, 1.813, -0.06], ["I", 0.5167, 0.147, 1.813, -0.06]], "relaxed_in": "r²SCAN+rVV10"}, "bulk_crystal": {"cell": {"a": 7.628, "b": 12.81, "c": 7.48, "beta": 110.29}, "sites": [["Pu", "4g", 0, 0.1444, 0], ["S", "4i", 0.1087, 0, 0.2897], ["S", "4i", 0.2837, 0, 0.1358], ["I", "8j", 0.2472, 0.1842, 0.7482]], "relaxed_in": "r²SCAN+rVV10", "starting_structure": "a calculated one from the Alexandria database"}}, "ground_state": {"method": "r²SCAN+rVV10", "program": "dft", "energy_above_hull_meV_per_atom": 0, "magnetic_order": "antiferromagnetic", "kind_of_order_is_decided_in_this_method": false}, "notes_on_the_results": {"notes": ["By an estimate from runs of rigid layers, the crystal would gain 0.9 meV/Å² by sliding its layers to another stacking.", "The layer's gap comes out indirect, with its valence top at a point near k = (0.11, 0.11) and its conduction bottom at k = (0.5, 0), but by under 0.1 eV, too little for the method to settle.", "In HSE06, by the DFT code, at the same positions and without spin–orbit coupling, the layer's gap is 1.35 eV. The crystal's gap in HSE06 is 1.34 eV.", "In the DFT code's r²SCAN+rVV10, the layer's gap is 0.61 eV with spin–orbit coupling and 0.66 eV without. The gaps alone don't show whether it has inverted the bands. The run with the coupling was started with the spins along the layer's normal.", "The layer keeps about the crystal's gap, which suggests that its f electrons fill the same orbitals. If they don't, the exfoliation energy may be far off.", "The remaining notes are on the crystal's structure and ground state.", "The ground state's moments on plutonium are the spins alone, without the orbital moments that spin–orbit coupling brings. The real moments on plutonium, and their order, may be quite different, or they may vanish.", "The magnetic order is undecided, since the lowest states are too close to rank with confidence.", "The gap depends on the order: in r²SCAN+rVV10 and on the same k-points, another state, with a net moment of 4.0 μB per formula unit, has a gap that is 0.06 eV narrower."]}, "run_times": {"this_property": ["r²SCAN+rVV10 single point, 5 runs (spin-polarised): from 2.1 min (10 atoms, 25 k-points, cell with vacuum) to 6.7 min (20 atoms, 75 k-points) on 16 vCPUs, summing to 18 min.", "r²SCAN+rVV10 single point, 4 runs (20 atoms, 75 k-points, spin-polarised): 12 to 27 min each on 32 vCPUs, summing to 65 min.", "r²SCAN+rVV10 relaxation in a fixed cell, 4 runs (10 atoms, 25 k-points, spin-polarised, cell with vacuum): from 2.1 min (4 steps) to 2.9 min (5 steps) on 16 vCPUs (AMD EPYC), summing to 9.8 min.", "r²SCAN+rVV10 single point, with its SCF unconverged, 2 runs (20 atoms, 75 k-points, spin-polarised): 12 min each on 16 vCPUs (AMD EPYC).", "r²SCAN+rVV10 single point with band energies, 5 runs (10 atoms, spin-polarised, cell with vacuum): from 1.7 min (16 k-points, bands at 18 k-points) to 2.2 min (25 k-points, bands at 49 k-points) on 16 vCPUs, summing to 9.8 min.", "HSE06 single point with band energies, 4 runs (12 k-points, spin-polarised): from 15 min (10 atoms, bands at 5 k-points, cell with vacuum) to 68 min (20 atoms, bands at 2 k-points) on 32 vCPUs, summing to 2.3 h.", "PBEsol+U single point, 4 runs (4 k-points, spin-polarised): from 16 s (10 atoms, cell with vacuum) to 4.0 min (20 atoms) on 4 vCPUs (AMD EPYC), summing to 6.6 min.", "PBEsol+U search for the lowest filling of the orbitals, 2 runs (4 k-points, spin-polarised, light settings): 2.5 min (10 atoms, cell with vacuum) and 3.9 min (20 atoms) on 4 vCPUs (AMD EPYC).", "r²SCAN+rVV10+SOC single point with band energies, 2 runs (10 atoms, 16 k-points, cell with vacuum): 4.5 min (with a search for the band edges over many further k-points) and 5.3 min (bands at 18 k-points) on 16 vCPUs.", "Together these used 128 vCPU-hours."]}}